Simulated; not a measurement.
{"property": "binding of a point defect to a dislocation", "host": "AlP", "host_structure": "zinc-blende", "dislocation": "30° Shockley partial", "burgers_vector": "1/6⟨112⟩, 2.24 Å long", "line": "⟨110⟩", "glide_plane": "{111}", "core": "Al core", "form": "glide set, with its core atoms paired along the line", "defect": "Zn in place of Al", "series": ["Substitutes for Al, and its vacancy, at the 30° Shockley partial (Al core) in AlP, by defect", "Zn in place of Al at the dislocations of AlP, by dislocation"], "definition": "The defect's energy in the perfect crystal less that at its best place found at the core, each over the same cell without it, so that a positive value means attraction. The defect is defined by the atoms added and removed, and may take any shape. The main value has the Fermi level 55% of the way up each method's own gap, which is about as near to the middle as the clean cores stay neutral in HSE06, and on each side the charge that HSE06 makes stable there, among those found. The cores' own bands keep their filling.", "cell": "A periodic cell of 576 atoms, 15.5 Å long along the line, has two straight dislocations of opposite sign, joined by a ribbon of intrinsic stacking fault. Each lies 19 Å from the nearest other, and the cell was strained to cancel its mean stress, except along the line. The two cores are chemically unlike, and can carry opposite charges, which shifts each one's electrostatic potential. One dislocation takes the defect.", "method": "Plane-wave PAW DFT in our DFT code, at 0 K, with no vibrations or spin–orbit coupling. Every run has a cutoff of 330 eV (the middle of its fade, and below the program's default for many elements) and Gaussian smearing of 0.01 eV. r²SCAN relaxed the structures, at its own lattice. The values in HSE06 and a dielectric-dependent r²SCAN hybrid (13.6% exact exchange, which is 1/ε∞ in r²SCAN) are single points on those. Each supercell's energy follows our DFT code's search for lower electronic states, magnetic ones included. The reference is a perfect supercell of 576 atoms with the same length along the line. Forces are under 0.02 eV/Å, at the k-point (¼, ¼, ¼). Charged cells have Kumagai and Oba's correction, with r²SCAN's static permittivity (a mean of 9.5), and the two cells are aligned by the potential at the atoms farthest from the cores. A charge counts only where our own test finds its carriers bound to the defect, and not spread through the cell or along a core. A carrier that only a hybrid's own relaxation would trap is missed.", "search": "At the core the learned potential PET-MAD made 62 relaxations, from unlike sites and from random leaps. At each charge of the main search another learned potential relaxed 40 starts. DFT relaxed 28 structures: the lowest of those and some sites picked for their strain or bonding, and at other charges its own lowest and some with a bond opened, and some for their likeness to the crystal's best. The perfect crystal was searched likewise, with 7 in DFT.", "known_errors": "This kind of calculation missed its small check against measurements. In Si, r²SCAN binds neutral O 44% and neutral B 90% more strongly than measured, and neutral Au 53% more weakly, though measurements average over sites. A weaker check of sites, mostly against images of nitride alloys, passed with 9 of 10: in eight cases in GaN, AlN and diamond (four from one experiment) r²SCAN puts the solute on the observed side of the core, as its size alone would, and in GaN it picks the dislocation that gathers more Al, but not the one that gathers more Mg. Binding energies in other hosts, and the charge levels, are unchecked. In 15 repeats, a cell with 1.8 times the atoms changed r²SCAN's binding by 0.025 eV (3%) on average, and by up to 0.08 eV (20%) for a charged dopant in GaAs. In 5, a longer line changed it by 0.016 eV (1%) on average. In 29 random cases, two searches from different seeds, one twice as wide and neither with exchanges of atoms, gave main values within 0.05 eV in 25. For a vacancy and an interstitial in SiC they differed by 0.6 and 0.7 eV (19 and 66%). In 6 cases the energy at some charge differed by over 0.1 eV, so the other charges and the levels are less sure. On 67 bindings in 14 semiconductors, r²SCAN in VASP differed by 0.024 eV (2%) on average, and at most by 0.18 eV (43%), for Cu in InP. That leaves out five in which VASP ended in another spin state, and those in which it gave no value. In 58 tests of r²SCAN, PBEsol and RPBE on small cells, these settings gave forces within 0.5% of those at 600 eV with the default cores.", "doubts": ["A charged defect's binding here includes the electrostatic potential of a charged line, which depends on the distance to the other core, and in a real crystal on its screening.", "Some of these results are doubtful; see the notes after them."], "charge": {"at_the_core": 1, "in_the_perfect_crystal": -1}, "binding_energy_eV": {"r²SCAN": 1.1, "HSE06": 1.23, "dielectric-dependent r²SCAN hybrid": 1.19}, "agreement": "All find attraction. They span 0.13 eV, or 11% of their mean size.", "second_code": {"about": "r²SCAN single points on the same structures and k-points, in VASP at 520 eV with its own PAW files and from the same starting moments, with the charge −1 on both sides.", "binding_eV": {"VASP": -0.04, "our DFT code": -0.04}}, "by_charge": {"+3": {"r²SCAN at the core": "3 P at 2.28–2.29 Å, 0.0 μB, but not stable while the clean core is neutral, so the core itself may hold these carriers", "r²SCAN in the perfect crystal": "not calculated"}, "+2": {"r²SCAN at the core": "3 P at 2.28–2.29 Å, 1.0 μB, but not stable while the clean core is neutral, so the core itself may hold these carriers", "r²SCAN in the perfect crystal": "not calculated"}, "+1": {"r²SCAN at the core": "3 P at 2.28–2.30 Å, 0.0 μB", "r²SCAN in the perfect crystal": "leaves holes in a band"}, "0": {"r²SCAN at the core": "3 P at 2.30–2.34 Å, 1.0 μB", "r²SCAN in the perfect crystal": "4 P at 2.36–2.41 Å, 1.0 μB", "binding_eV": {"r²SCAN": 1.4, "HSE06": 1.56}}, "−1": {"r²SCAN at the core": "4 P at 2.38–2.45 Å, 0.0 μB", "r²SCAN in the perfect crystal": "4 P at 2.37 Å, 0.0 μB", "binding_eV": {"r²SCAN": -0.04, "HSE06": -0.02}}}, "charge_levels": {"about": "Transitions between the charges that count, in eV above the perfect crystal's valence edge, so with no shallow, hydrogen-like ones. HSE06 has only the charges that r²SCAN makes stable, or nearly so, in or near its gap, at the core or in the crystal. The core's are given only within the window in which the clean core stays neutral, as judged by the clean array's bands and by opening a bond to trap two carriers. Here it's narrowed by a deeper trap, which separate runs found by relaxing a guest's charged form without the guest.", "r²SCAN": {"crystal's_gap": 1.92, "in_the_perfect_crystal": {"0/−1": 0.15}, "window": [1.04, 1.85], "at_the_core": {"+1/−1": 1.63}, "binding_eV_with_the_Fermi_level_at_the_window's_ends": [1.13, -0.04]}, "HSE06": {"crystal's_gap": 2.28, "in_the_perfect_crystal": {"0/−1": 0.19}, "window": [1.26, 2.28], "at_the_core": {"+1/−1": 1.88}, "binding_eV_with_the_Fermi_level_at_the_window's_ends": [1.22, -0.02]}}, "by_place": {"about": "r²SCAN's binding at each unlike place that it relaxed, with the charge −1 there and in the perfect crystal. It leaves out 3 where the defect didn't hold that charge or the other dislocation changed, which may be lower.", "columns": ["x from the core's middle (Å)", "y", "the clean site's volume (% over the crystal's)", "nearest atoms", "binding (eV)"], "rows": [[-9.5, -9.2, 0.1, "4 P at 2.37–2.38 Å", -0.02, "between the dislocations"], [1.9, -2.8, 3.7, "4 P at 2.38–2.45 Å", -0.04], [1.8, -2.8, 4.5, "4 P at 2.40–2.44 Å", -0.04], [-1.6, -2.8, 2.1, "4 P at 2.35–2.47 Å", -0.07], [-3.0, 0.4, -0.7, "4 P at 2.36–2.37 Å", -0.21], [-1.0, 3.6, -4.9, "4 P at 2.34–2.37 Å", -0.34], [0.1, 0.6, 4.0, "3 P + 1 Al at 2.33–2.50 Å", -0.35]]}, "structures_in_r²SCAN": {"about": "Of the main states. Atoms are given in Å from the guest, with z along the line, and at the core y normal to {111}. The crystal's nearest neighbours are 2.37 Å apart. A Löwdin charge depends on its basis, and suits only a comparison of the two places.", "clean_core": {"period_ang": 7.75, "in_7.75_ang_of_line": {"rings_of_3_4_5_or_7_atoms": {"5": 3}, "atoms_without_their_four_usual_neighbours": {"Al bonded to 1 Al and 3 P": 2}}, "shortest_and_longest_bonds_ang": {"Al–P": [2.32, 2.46], "Al–Al": [2.59, 2.59]}, "least_and_greatest_bond_angle_deg": [87, 127]}, "at_the_core": {"ang_from_the_core's_middle": 0.6, "side": "the extra half-plane's (compressed)", "clean_site's_Voronoi_volume_percent_over_the_crystal's": 3.0, "clean_site's_neighbours": {"Al": 1, "P": 3}, "electron's_potential_energy_at_the_clean_site_over_the_far_atoms'_eV": 0.91, "nearest_atoms": "3 P at 2.28–2.30 Å", "ang_off_its_site": 0.68, "host_atoms_that_moved_over_0.3_bonds": 0, "Lowdin_charge_e": 1.24, "moment_added_to_the_cell_muB": 0.0, "charge_correction_eV": 0.08, "atoms": ["Zn 0.00 0.00 0.00", "P -1.99 -1.04 0.41", "P 0.03 2.29 0.02", "P 1.98 -1.04 -0.51", "Al 3.07 -0.22 1.49", "Al -3.12 -0.22 -1.52", "Al -1.10 3.02 -1.87", "Al 2.24 3.01 -0.17", "Al -1.10 3.02 1.96", "Al -1.75 -3.38 0.69", "Al -3.16 -0.23 2.27", "Al 1.76 -3.39 -0.81", "Al 0.03 0.00 -3.94", "Al 3.15 -0.21 -2.37", "P 1.89 -1.00 3.42", "P -1.97 -1.03 -3.46"]}, "in_the_perfect_crystal": {"nearest_atoms": "4 P at 2.37 Å", "ang_off_its_site": 0.0, "host_atoms_that_moved_over_0.3_bonds": 0, "Lowdin_charge_e": 1.29, "moment_added_to_the_cell_muB": 0.0, "charge_correction_eV": 0.08, "atoms": ["Zn 0.00 0.00 0.00", "P 1.12 -0.79 1.94", "P 1.12 -0.79 -1.94", "P 0.00 2.37 0.00", "P -2.24 -0.79 0.00", "Al 0.02 -0.01 3.85", "Al 2.20 3.16 0.00", "Al -2.24 -3.13 0.00", "Al 3.33 -0.01 1.94", "Al -3.34 -0.01 1.91", "Al -1.10 3.16 1.91", "Al 3.33 -0.01 -1.94", "Al 1.12 -3.13 1.94", "Al 0.02 -0.01 -3.85", "Al 1.12 -3.13 -1.94", "Al -1.10 3.16 -1.91", "Al -3.34 -0.01 -1.91"]}}, "notes_on_the_results": {"doubts": ["In HSE06 the clean cell would itself take up charge at that Fermi level, so the neutral line isn't the true reference there."]}, "run_times": ["r²SCAN relaxation of the host alone in the dipole's cell, with a search for lower electronic states, in our DFT code (576 atoms): 26 s on one H100.", "a search of a defect's sites and shapes, with the learned potential PET-MAD, 2 runs (576 atoms): 206 to 212 s each on 16 vCPUs (AMD EPYC).", "r²SCAN relaxation of the defect in the dipole's cell, with a search for lower electronic states, in our DFT code, 28 runs (576 atoms): 27 to 82 s each on one H100.", "relaxations with a learned potential, and not DFT, 8 runs (576 atoms): 5 to 6 s each on one shared H100.", "r²SCAN relaxation of the host after the guest has left, in the dipole's cell, with a search for lower electronic states, in our DFT code (576 atoms): 42 s on one H100.", "HSE06 single point of the defect in the dipole's cell, with a search for lower electronic states, in our DFT code, 5 runs (576 atoms): 46 to 54 s each on one H100.", "HSE06 single point of the host alone in the dipole's cell, with a search for lower electronic states, in our DFT code (576 atoms): 45 s on one H100.", "r²SCAN relaxation of carriers that the clean core traps, in the dipole's cell, with a search for lower electronic states, in our DFT code, 2 runs (576 atoms): 24 to 43 s each on one H100.", "HSE06 single point of carriers that the clean core traps, in the dipole's cell, with a search for lower electronic states, in our DFT code (576 atoms): 45 s on one H100.", "dielectric-dependent r²SCAN hybrid single point of the defect in the dipole's cell, with a search for lower electronic states, in our DFT code (576 atoms): 68 s on one H100.", "dielectric-dependent r²SCAN hybrid single point of the host alone in the dipole's cell, with a search for lower electronic states, in our DFT code (576 atoms): 65 s on one H100.", "r²SCAN relaxation of the host alone in the perfect supercell, with a search for lower electronic states, in our DFT code (576 atoms): 24 s on one H100.", "r²SCAN relaxation of the defect in the perfect supercell, with a search for lower electronic states, in our DFT code, 7 runs (576 atoms): 26 to 68 s each on one H100.", "HSE06 single point of the defect in the perfect supercell, with a search for lower electronic states, in our DFT code, 2 runs (576 atoms): 48 to 57 s each on one H100.", "HSE06 single point of the host alone in the perfect supercell, with a search for lower electronic states, in our DFT code (576 atoms): 44 s on one H100.", "dielectric-dependent r²SCAN hybrid single point of the defect in the perfect supercell, with a search for lower electronic states, in our DFT code (576 atoms): 67 s on one H100.", "dielectric-dependent r²SCAN hybrid single point of the host alone in the perfect supercell, with a search for lower electronic states, in our DFT code (576 atoms): 68 s on one H100."]}